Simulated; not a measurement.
{"formula": "BaNi2S3", "space_group": "Cmcm", "property": "band gap", "method": {"name": "HSE06, without phonons or spin–orbit coupling", "program": "dft", "known_error": "In our tests on 44 magnetic insulators of 3d metals, HSE06 missed the measured gap, mostly an edge of absorption, by 0.7 eV on average, and was usually too wide."}, "notes": ["Whether the gap is direct is judged in the zone of the magnetic cell, which is twice as large as the crystal's primitive cell and folds its bands.", "HSE06 can open a false gap in a magnetic chalcogenide, pnictide or intermetallic compound of V, Cr, Fe, Co or Ni that is really a metal, or make a real gap far too wide: in one of our tests three times the measured one.", "The remaining notes are on the crystal's structure and ground state.", "r²SCAN's large moments can open a gap in a chalcogenide or pnictide of Fe, Co or Ni that is really a metal, as FeSe is, though a real gap may also be over twice as wide.", "r²SCAN can choose the wrong magnetic order, or give one to a crystal that really has none."], "caution": "The crystal's structure or ground state is in some doubt; see the notes after the results.", "values": {"band_gap_eV": 1.43, "gap_type": "indirect", "least_direct_gap_eV": 1.49}, "structure": {"cell": {"a": 8.874, "b": 10.988, "c": 5.135}, "sites": [["Ba", "4c", 0, 0.1842, 0.25], ["Ni", "8e", 0.343, 0, 0], ["S", "4c", 0, 0.6107, 0.25], ["S", "8g", 0.2111, 0.8772, 0.25]], "relaxed_in": "r²SCAN", "starting_structure": "a calculated one from the Alexandria database"}, "ground_state": {"method": "r²SCAN", "program": "dft", "energy_above_hull_meV_per_atom": 66, "band_gap_eV": 0.11, "magnetic_order": "antiferromagnetic"}, "notes_on_the_results": {"notes": ["The remaining notes are on the crystal's structure and ground state.", "Another structure of this formula, one built by analogy with a form of BaPt₂S₃, in space group P4_12_12, lies 29 meV per atom below the crystal."]}, "run_times": {"this_property": ["HSE06 single point with band energies, with its SCF unconverged, 2 runs (24 atoms, 16 k-points, bands at 5 k-points, spin-polarised): 4.0 to 9.2 min each on 16 vCPUs (AMD EPYC).", "PBEsol+U single point, 4 runs (24 atoms, 6 k-points, spin-polarised): 12 to 22 s each on 4 vCPUs (AMD EPYC), summing to 66 s.", "PBEsol+U search for the lowest filling of the orbitals (24 atoms, 6 k-points, spin-polarised, light settings): 51 s on 4 vCPUs (AMD EPYC).", "HSE06 single point with band energies (24 atoms, 16 k-points, bands at 5 k-points, spin-polarised): 46 s on 32 vCPUs (AMD EPYC).", "Together these used 4.1 vCPU-hours."]}}